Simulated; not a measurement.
{"formula": "Ti2Se3S", "space_group": "Pm", "property": "relaxed structure and formation energy", "method": {"name": "r²SCAN+rVV10", "program": "dft", "known_error": "On layered crystals in our tests, it missed measured formation enthalpies by 0.08 eV per atom and volumes by 1.9% on average. Its competing phases and elements may have used any of our builds. Put on one zero, their energies agreed within 0.13 meV per atom in nine of ten, but about one magnetic run in fifty ended in another state."}, "notes": ["A learned potential took the relaxation's first steps, and DFT finished it. No distortion of lower symmetry was looked for, except any that an order of spins or orbitals brings, so the crystal may be unstable against one.", "The hull is built from a list of measured and predicted phases of these elements, in the same method. Most of those were relaxed by a learned potential and then loosely by DFT, which in a few left the potential's cell as it was.", "In our tests the cohesive energies of 22 transition metals missed by 0.4 eV per atom on average, and a compound carries its elements' errors in proportion.", "The states at the Fermi level are averaged over about 0.1 eV.", "A label such as Ti1 counts that element's sites, in the structure's order.", "The formation energy is relative to ω-Ti (lower in r²SCAN+rVV10 than its usual form), trigonal Se and orthorhombic S₈.", "Our list of phases has no other structure of this formula, so none was compared."], "values": {"formation_energy_eV_per_atom": -1.357, "energy_above_hull_meV_per_atom": 1, "cohesive_energy_eV_per_atom": 4.86, "band_gap_eV": 0.0, "states_at_fermi_level_per_eV_per_atom": 0.13, "unenhanced_sommerfeld_coefficient_mJ_per_K2_per_mol_of_atoms": 0.3, "density_g_per_cm3": 4.71, "volume_Å3_per_atom": 21.42, "magnetic_order": "none", "dimensions_of_bonding": 2, "is_polar": true, "nearest_neighbours_Å": {"Ti–S": 2.41, "Ti–Se": 2.54}, "neighbours": {"Ti1": "2 S at 2.41 Å and 4 Se (1 at 2.54, 1 at 2.55 and 2 at 2.57 Å) [TiS₂Se₄ octahedron, angles 86 to 93°]", "Ti2": "1 S at 2.42 Å and 5 Se (2 at 2.54 and 3 at 2.55 Å) [TiSSe₅ octahedron]", "Se1": "3 Ti at 2.55 Å", "Se2": "3 Ti at 2.54 Å", "Se3": "3 Ti (1 at 2.55 and 2 at 2.57 Å)", "S": "3 Ti (2 at 2.41 and 1 at 2.42 Å)"}, "shortest_distances_of_other_pairs_Å": {"Ti–Ti": 3.47}, "lowest_mixture_of_other_formulas": [{"formula": "TiSe2", "space_group": "P-3m1", "share_of_atoms": 0.5, "formation_energy_eV_per_atom": -1.304, "structure_is_from": "the Materials Project"}, {"formula": "TiSeS", "space_group": "P3m1", "share_of_atoms": 0.5, "formation_energy_eV_per_atom": -1.413, "structure_is_from": "the Materials Project"}], "energy_above_that_mixture_meV_per_atom": 1}, "structure": {"cell": {"a": 6.078, "b": 3.509, "c": 6.026, "beta": 89.93}, "sites": [["Ti", "1a", 0, 0, 0], ["Ti", "1b", 0.4925, 0.5, 0.0045], ["Se", "1a", 0.329, 0, 0.2631], ["Se", "1a", 0.6628, 0, 0.7517], ["Se", "1b", 0.8287, 0.5, 0.2585], ["S", "1b", 0.1629, 0.5, 0.7797]], "relaxed_in": "r²SCAN+rVV10", "before_relaxation": {"source": "a calculated one from the Open Quantum Materials Database", "space_group": "Pm", "cell": {"a": 6.05, "b": 3.488, "c": 6.39, "beta": 90.02}, "sites": [["Ti", "1a", 0, 0, 0], ["Ti", "1b", 0.4925, 0.5, 0.0033], ["Se", "1a", 0.3299, 0, 0.253], ["Se", "1a", 0.6631, 0, 0.76], ["Se", "1b", 0.8283, 0.5, 0.2492], ["S", "1b", 0.1621, 0.5, 0.7899]]}}, "notes_on_the_results": {"notes": ["Through its 4 Se and 2 S, Ti1 shares edges with 6 Ti. Through its 5 Se and 1 S, Ti2 shares edges with 6 Ti.", "The strongest bonds, judged by their lengths, form layers, and the shortest contact between those is Se–Se at 3.58 Å.", "No lower state came from starting with parallel spins.", "It has no gap, as the valence and conduction bands overlap, by at least 0.35 eV."]}, "run_times": {"relaxation_and_ground_state": ["The learned potential PET-MAD, first guess at the structure, which DFT may not use (6 atoms): 11 s on 4 vCPUs (AMD EPYC).", "r²SCAN+rVV10 single point, 4 runs (6 atoms): from 10 s (224 k-points, light settings) to 24 s (224 k-points, spin-polarised, light settings) on 4 vCPUs (AMD EPYC), summing to 75 s.", "r²SCAN+rVV10 relaxation, 2 runs (6 atoms): 20 s (640 k-points, 6 steps) and 25 s (270 k-points, 8 steps) on 16 vCPUs.", "r²SCAN+rVV10 single point with band energies, 2 runs (6 atoms, 350 k-points): 14 s (bands at 452 k-points) and 26 s (bands at 1,534 k-points) on 16 vCPUs (AMD EPYC).", "r²SCAN+rVV10 single point with band energies (6 atoms, 350 k-points, bands at 10 k-points): 20 s on 4 vCPUs (AMD EPYC).", "Together these used 30 vCPU-minutes."]}}